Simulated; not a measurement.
{"formula": "AgHg2AlS4", "space_group": "I-42m", "property": "infrared spectrum", "method": {"name": "r²SCAN, from the harmonic vibrations at Γ and the Born charges", "program": "dft", "known_error": "In our tests of r²SCAN on 200 measured infrared and Raman lines of 41 crystals, half of the frequencies were within 1.6% and nine in ten within 7%, soft ones worst, but no intensity was compared with a measurement."}, "notes": ["By symmetry, the optical modes are 2A1 + 2B1, seen in Raman spectra alone; 4B2 + 6E, seen in both Raman and infrared spectra; and A2, seen in neither.", "Only a few kinds of bond are examined in naming a mode's motion, so it may also stretch others.", "The lines are at their harmonic, transverse frequencies. Stability away from Γ wasn't calculated. Intensities are areas, averaged over directions and for a mole of the formula as it's written. A relative one has the largest as 100, and is null where symmetry forbids the line. Brackets give the direction of the field that is absorbed. Only the main shares of the kinetic energy are given.", "The values leave out spin–orbit coupling.", "The remaining notes are on the crystal's structure and ground state.", "r²SCAN puts Cu's and Ag's filled d levels too high, so such a compound's gap is typically 0.6 to 1.1 eV too narrow, and can close."], "structure": {"cell": {"a": 5.837, "c": 11.056}, "sites": [["Ag", "2a", 0, 0, 0], ["Hg", "4d", 0, 0.5, 0.25], ["Al", "2b", 0, 0, 0.5], ["S", "8i", 0.2283, 0.2283, 0.3865]], "relaxed_in": "r²SCAN", "starting_structure": "a calculated one, made by putting other elements into a structure from the Materials Project or the Crystallography Open Database and relaxing it with the learned potential PET-OMat"}, "values": {"infrared_active_lines": 10, "strongest_line_cm-1": 423, "its_intensity_km_per_mol": 918, "total_intensity_km_per_mol": 3044, "highest_polar_longitudinal_frequency_cm-1": 446, "lines": [{"frequency_cm-1": 25, "symmetry": "E (⊥ c)", "relative_intensity": 2, "raman_active": true, "kinetic_energy": "Ag 49%, Hg 37%"}, {"frequency_cm-1": 26, "symmetry": "B1", "relative_intensity": null, "raman_active": true, "kinetic_energy": "Hg 96%"}, {"frequency_cm-1": 56, "symmetry": "E (⊥ c)", "relative_intensity": 5, "raman_active": true, "kinetic_energy": "Hg 82%"}, {"frequency_cm-1": 58, "symmetry": "B2 (∥ c)", "relative_intensity": 0, "raman_active": true, "kinetic_energy": "Ag 80%"}, {"frequency_cm-1": 130, "symmetry": "E (⊥ c)", "relative_intensity": 47, "raman_active": true, "kinetic_energy": "S 45%, Ag 28%, Al 15%", "motion": "shifts AlS₄ groups"}, {"frequency_cm-1": 150, "symmetry": "B2 (∥ c)", "relative_intensity": 34, "raman_active": true, "kinetic_energy": "S 59%, Hg 28%", "motion": "shifts AlS₄ groups"}, {"frequency_cm-1": 225, "symmetry": "B2 (∥ c)", "relative_intensity": 10, "raman_active": true, "kinetic_energy": "S 76%, Al 19%", "motion": "bends AlS₄ groups"}, {"frequency_cm-1": 233, "symmetry": "E (⊥ c)", "relative_intensity": 9, "raman_active": true, "kinetic_energy": "S 91%", "motion": "turns AlS₄ groups"}, {"frequency_cm-1": 247, "symmetry": "A1", "relative_intensity": null, "raman_active": true, "kinetic_energy": "S 100%", "motion": "bends AlS₄ groups"}, {"frequency_cm-1": 256, "symmetry": "E (⊥ c)", "relative_intensity": 52, "raman_active": true, "kinetic_energy": "S 83%", "motion": "bends AlS₄ groups"}, {"frequency_cm-1": 262, "symmetry": "A2", "relative_intensity": null, "raman_active": false, "kinetic_energy": "S 100%", "motion": "turns AlS₄ groups"}, {"frequency_cm-1": 289, "symmetry": "B1", "relative_intensity": null, "raman_active": true, "kinetic_energy": "S 96%", "motion": "bends AlS₄ groups"}, {"frequency_cm-1": 343, "symmetry": "A1", "relative_intensity": null, "raman_active": true, "kinetic_energy": "S 100%", "motion": "stretches Al–S symmetrically"}, {"frequency_cm-1": 405, "symmetry": "B2 (∥ c)", "relative_intensity": 72, "raman_active": true, "kinetic_energy": "Al 59%, S 41%", "motion": "stretches Al–S antisymmetrically"}, {"frequency_cm-1": 423, "symmetry": "E (⊥ c)", "relative_intensity": 100, "raman_active": true, "kinetic_energy": "Al 60%, S 40%", "motion": "stretches Al–S antisymmetrically"}]}, "ground_state": {"method": "r²SCAN", "program": "dft", "energy_above_hull_meV_per_atom": 22, "magnetic_order": "none"}, "notes_on_the_results": {"notes": ["The Born charges, as means over directions and each element's atoms, are 1.16 for Ag, 2.70 for Hg, 2.61 for Al and −2.29 for S. A line's dipole needn't follow from the mean Born charges, since their principal values run from −2.93 to −1.48 for S."]}, "run_times": {"this_property": ["r²SCAN DFPT Γ-point phonons, permittivity and Born charges with their ground state (8 atoms, 147 k-points, 8×8×8 k-mesh for the density and further k-points of its own for the field's response): 38 s on 16 vCPUs (AMD EPYC).", "r²SCAN DFPT Γ-point phonons with their ground state (8 atoms, 432 k-points): 45 s on 16 vCPUs (AMD EPYC).", "Together these used 22 vCPU-minutes."]}}